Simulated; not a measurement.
{"formula": "MgNi2IrO6", "space_group": "R3", "property": "phonon spectrum", "method": {"name": "harmonic phonons by finite displacements in r²SCAN+U", "program": "The DFT code for the forces and phonopy 4.13 for the interpolation, with our own scripts for the force constants and sums", "known_error": "In our tests of r²SCAN on magnetic insulators, mostly with a U, the highest optical frequency at Γ, without any longitudinal shift, was typically 1% from the measured one and at worst 35% (17 crystals), and the entropy, which lacks the spins' part, up to 22% too low (4)."}, "notes": ["The force constants are from frozen waves at 4 distinct wavevectors, on a superlattice that is at least 10 Å across.", "The LO–TO splitting is from Born charges and ε∞ found by perturbation theory with PBEsol+U, on the crystal as relaxed in PBEsol+U, with a U of 2.5 eV on Ir and 6.2 eV on Ni, so the longitudinal modes and the highest frequency are less sure than the rest.", "The sums over the modes are given whether or not the crystal survives to each temperature, and leave out anharmonicity, thermal expansion and the spins' part.", "The forces are those of its calculated ferrimagnetic order at 0 K.", "An instability between the calculated wavevectors could be missed, as could a weak one to a uniform strain.", "The Debye temperature is that of a Debye spectrum with the same mean frequency, and can lie far from the usual one, which rests on the sound waves.", "The dispersion's lines are in the reciprocal axes of the conventional cell, and run from Γ up to the wave that doubles the primitive cell. A point with * is interpolated, which is least sure for the lowest branches, and can make a real mode imaginary. At ζ = 0 the longitudinal modes have their shift for that direction.", "Wavevectors q are in the reciprocal axes of the conventional cell.", "The values leave out spin–orbit coupling.", "The remaining notes are on the crystal's structure and ground state.", "The ground state's two gaps alone don't show whether spin–orbit coupling has inverted the bands.", "With spin–orbit coupling a gap in r²SCAN+U is usually too narrow, unless the bands are inverted, so it needn't be nearer the real one than the gap without.", "The magnetic orders were compared without spin–orbit coupling, which is strong on Ir, and can change which is lowest.", "r²SCAN+U can choose the wrong magnetic order, or give one to a crystal that really has none."], "caution": "The crystal's structure or ground state is in some doubt; see the notes after the results.", "values": {"has_imaginary_modes": false, "highest_frequency_cm-1": 700, "optical_frequencies_at_gamma_cm-1": [175, 218, 218, 249, 249, 255, 281, 281, 292, 327, 327, 344, 350, 350, 413, 439, 439, 441, 498, 498, 514, 567, 567, 596, 615, 615, 698], "frequencies_at_zone_boundary_cm-1": {"q = (0, 0, 3/2)": [100, 100, 156, 166, 166, 185, 227, 258, 258, 292, 302, 302, 329, 329, 360, 360, 364, 397, 437, 437, 472, 498, 498, 528, 583, 583, 607, 607, 680, 691], "q = (1/2, 0, 1/2)": [107, 111, 149, 155, 174, 199, 217, 248, 252, 278, 293, 304, 321, 335, 340, 366, 385, 398, 424, 439, 467, 494, 499, 536, 578, 588, 598, 628, 684, 691], "q = (0, 1/2, 1)": [111, 120, 155, 168, 177, 197, 214, 220, 237, 278, 297, 304, 323, 347, 353, 366, 376, 383, 433, 443, 474, 500, 506, 528, 586, 600, 623, 638, 654, 684]}, "dispersion_cm-1": {"(ζ, 0, 0)": {"ζ = 0": [0, 0, 0, 175, 218, 218, 249, 250, 255, 281, 287, 292, 327, 331, 344, 350, 356, 413, 439, 441, 442, 498, 514, 531, 567, 583, 596, 615, 656, 698], "ζ = 3/4*": [98, 103, 140, 168, 187, 196, 225, 239, 245, 288, 300, 303, 329, 335, 344, 361, 379, 394, 435, 443, 466, 496, 507, 523, 576, 591, 607, 626, 668, 691], "ζ = 3/2": [111, 120, 155, 168, 177, 197, 214, 220, 237, 278, 297, 304, 323, 347, 353, 366, 376, 383, 433, 443, 474, 500, 506, 528, 586, 600, 623, 638, 654, 684]}, "(ζ, ζ, 0)": {"ζ = 0": [0, 0, 0, 175, 218, 218, 249, 250, 255, 281, 287, 292, 327, 331, 344, 350, 356, 413, 439, 441, 442, 498, 514, 531, 567, 583, 596, 615, 656, 698], "ζ = 1/3*": [116, 129, 142, 158, 174, 200, 209, 229, 248, 281, 295, 306, 324, 335, 348, 372, 379, 395, 426, 440, 471, 497, 501, 531, 583, 595, 607, 639, 669, 688], "ζ = 1/2": [111, 120, 155, 168, 177, 197, 214, 220, 237, 278, 297, 304, 323, 347, 353, 366, 376, 383, 433, 443, 474, 500, 506, 528, 586, 600, 623, 638, 654, 684]}, "(0, 0, ζ)": {"ζ = 0": [0, 0, 0, 177, 218, 218, 249, 249, 255, 281, 281, 327, 327, 331, 344, 350, 350, 413, 439, 439, 459, 498, 498, 529, 567, 567, 615, 615, 641, 698], "ζ = 3/4*": [63, 65, 106, 179, 190, 195, 241, 252, 256, 290, 297, 315, 324, 333, 343, 352, 367, 407, 433, 443, 466, 493, 502, 528, 565, 584, 606, 617, 657, 698], "ζ = 3/2": [100, 100, 156, 166, 166, 185, 227, 258, 258, 292, 302, 302, 329, 329, 360, 360, 364, 397, 437, 437, 472, 498, 498, 528, 583, 583, 607, 607, 680, 691]}}, "density_of_states": {"bin_width_cm-1": 40, "percent_of_modes": [0, 1, 5, 5, 8, 7, 5, 10, 10, 9, 5, 6, 7, 3, 7, 6, 3, 3]}, "mean_frequency_cm-1": 375, "mean_frequency_by_element_cm-1": {"Mg": 316, "Ni": 234, "Ir": 203, "O": 461}, "debye_temperature_of_the_mean_frequency_K": 719, "widest_gap_cm-1": 27, "branch_groups": [{"branches": 9, "range_cm-1": [0, 258], "kinetic_energy_percent": {"Ni": 51, "Ir": 27, "O": 16}}, {"branches": 12, "range_cm-1": [278, 474], "kinetic_energy_percent": {"O": 68, "Mg": 19, "Ni": 10}}, {"branches": 3, "range_cm-1": [493, 536], "kinetic_energy_percent": {"O": 90}}, {"branches": 6, "range_cm-1": [563, 700], "kinetic_energy_percent": {"O": 95}}], "zero_point_energy_meV_per_atom": 69.7, "vibrational_free_energy_meV_per_atom": {"50 K": 70, "100 K": 69, "200 K": 62, "298 K": 48, "600 K": -30, "1000 K": -189}, "vibrational_entropy_J_per_K_mol_atoms": {"50 K": 0.6, "100 K": 3.2, "200 K": 10.2, "298 K": 16.9, "600 K": 31.7, "1000 K": 43.9}, "isochoric_heat_capacity_J_per_K_mol_atoms": {"50 K": 1.7, "100 K": 6.3, "200 K": 14.4, "298 K": 18.8, "600 K": 23.1, "1000 K": 24.2}, "isochoric_specific_heat_at_298_K_J_per_g_K": 0.436, "mean_on_site_force_constant_N_per_m": {"Mg": 154, "Ni": 217, "Ir": 708, "O": 220}, "rms_displacement_along_one_axis_at_298_K_Å": {"Mg": 0.072, "Ni": 0.064, "Ir": 0.051, "O": 0.071}, "rms_displacement_along_one_axis_at_0_K_Å": {"Mg": 0.049, "Ni": 0.038, "Ir": 0.025, "O": 0.052}, "rms_displacement_by_axis_at_298_K_Å": {"Mg": {"c": 0.074, "perpendicular to c": 0.07}, "Ni": {"c": 0.066, "perpendicular to c": 0.062}, "Ir": {"c": 0.052, "perpendicular to c": 0.05}, "O": {"c": 0.074, "perpendicular to c": 0.07}}}, "structure": {"cell": {"a": 5.07, "c": 13.724}, "sites": [["Mg", "3a", 0, 0, 0], ["Ni", "3a", 0, 0, 0.2034], ["Ni", "3a", 0, 0, 0.7083], ["Ir", "3a", 0, 0, 0.5094], ["O", "9b", 0.0074, 0.3596, 0.7725], ["O", "9b", 0.0379, 0.6679, 0.2681]], "relaxed_in": "r²SCAN+U (U = 2.4 eV on Ni)", "starting_structure": "a calculated one from the Alexandria database"}, "ground_state": {"method": "r²SCAN+U", "program": "dft", "energy_above_hull_meV_per_atom": 37, "magnetic_order": "ferrimagnetic"}, "notes_on_the_results": {"notes": ["The optical frequencies at Γ are without the shift of the longitudinal modes, which takes none above the highest.", "The zone's boundary is listed only where a wave doubles the cell. The softest mode there has 60% of its kinetic energy on Ir, 21% on Ni and 18% on O, and moves the atoms mostly perpendicular to c.", "The remaining notes are on the crystal's structure and ground state.", "The crystal has moments on Ir, which has no U, and in our tests on such compounds the gap in r²SCAN+U was typically a third of HSE06's."]}, "run_times": {"this_property": ["r²SCAN+U single point, 93 runs (spin-polarised): from 16 s (10 atoms, 8×8×8 k-mesh) to 1.9 min (20 atoms, 256 k-points) on 16 vCPUs (AMD EPYC), summing to 85 min.", "PBEsol+U single point, 14 runs (10 atoms, spin-polarised): from 7 s (98 k-points) to 23 s (8×8×8 k-mesh) on 4 vCPUs (AMD EPYC), summing to 3.3 min.", "PBEsol+U search for the lowest filling of the orbitals, 2 runs (10 atoms, 3×3×3 k-mesh, spin-polarised, light settings): 6 to 15 s each on 4 vCPUs (AMD EPYC).", "PBEsol+U relaxation (10 atoms, 6×6×6 k-mesh, spin-polarised, 5 steps): 13 s on 16 vCPUs (AMD EPYC).", "PBEsol+U single point with band energies, 2 runs (10 atoms, 432 k-points, spin-polarised): 12 s (bands at 84 k-points) and 16 s (bands at 248 k-points) on 16 vCPUs (AMD EPYC).", "PBEsol+U single point with band energies (10 atoms, 432 k-points, bands at 30 k-points, spin-polarised): 19 s on 4 vCPUs (AMD EPYC).", "PBEsol+U DFPT permittivity and Born charges with their ground state (10 atoms, 432 k-points, further k-points of its own for the field's response, spin-polarised): 57 s on 16 vCPUs (AMD EPYC).", "phonopy, phonon spectrum and thermal properties from given force constants (10 atoms): 7 s on 4 vCPUs (AMD EPYC).", "phonopy, phonon density of states from given force constants (10 atoms): 6 s on 4 vCPUs (AMD EPYC).", "phonopy, phonon dispersion from given force constants (10 atoms): 2 s on 4 vCPUs (AMD EPYC).", "Together these used 23 vCPU-hours."]}}